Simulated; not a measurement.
{"formula": "Sc2MgZn16", "space_group": "R3m", "property": "plasma frequency and Fermi velocity", "method": {"name": "r²SCAN", "program": "The DFT code and BoltzTraP2 26.3.1", "known_error": "In our tests on 28 metals, its plasma frequencies missed the measured ones by 13% in the median and were mostly too high, most of all in the magnets Fe and FeSn, at 1.7 and 2.6 times the measured."}, "notes": ["BoltzTraP2 interpolated the bands from 1572 irreducible k-points. The sums over the Fermi surface are at 300 K, without spin–orbit coupling. The plasma frequency is Drude's, unscreened. All electrons are taken to have one mean free path λ, which isn't calculated. Correlations that make electrons heavier are left out."], "values": {"plasma_frequency_eV": 4.11, "rms_fermi_velocity_1e5_m_per_s": 6.4, "resistivity_times_mean_free_path_1e-16_ohm_m2": 19.7, "lowest_plasma_frequency_eV": 4.03, "highest_plasma_frequency_eV": 4.27, "resistivity_times_mean_free_path_along_best_axis_1e-16_ohm_m2": 19.1, "resistivity_times_mean_free_path_along_worst_axis_1e-16_ohm_m2": 20.0}, "structure": {"cell": {"a": 8.792, "c": 12.922}, "sites": [["Sc", "3a", 0, 0, 0], ["Sc", "3a", 0, 0, 0.3225], ["Mg", "3a", 0, 0, 0.5686], ["Zn", "3a", 0, 0, 0.7764], ["Zn", "9b", 0.1615, 0.8385, 0.1464], ["Zn", "9b", 0.1684, 0.8316, 0.4946], ["Zn", "9b", 0.1732, 0.8268, 0.842], ["Zn", "18c", 0.0002, 0.3039, 0.6615]], "relaxed_in": "r²SCAN", "starting_structure": "a calculated one from the Alexandria database"}, "ground_state": {"method": "r²SCAN", "program": "dft", "energy_above_hull_meV_per_atom": 14, "magnetic_order": "none"}, "notes_on_the_results": {"notes": ["The plasma frequency is 4.03 eV in the ab plane and 4.27 along c, with a root mean square of 4.11. On their own k-mesh, these sums have 0.24 states per eV and atom at the Fermi level.", "The resistivity times λ is 20.0 × 10⁻¹⁶ Ω m² in the ab plane and 19.1 along c, with a harmonic mean of 19.7."]}, "run_times": {"this_property": ["r²SCAN single point with band energies, 9 runs (19 atoms, 175 k-points): from 18 s (bands at 44 k-points) to 5.6 min (bands at 1,572 k-points) on 16 vCPUs, summing to 12 min.", "BoltzTraP2, band interpolation and Boltzmann transport, 5 runs (19 atoms, 6 bands): from 3 s (98 irreducible k-points) to 14 s (1,572 irreducible k-points) on 4 vCPUs (AMD EPYC), summing to 31 s.", "Together these used 3.2 vCPU-hours."]}}